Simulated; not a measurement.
{"material": "Y₅Si₃ on GaAs(001)", "family": "metallic compounds on III–V and II–VI semiconductors", "design": {"semiconductor": "GaAs", "face": "(001)", "contact": "Y5Si3"}, "name": "Y₅Si₃ on GaAs(001)", "semiconductor": "GaAs", "semiconductor_face": "(001)", "contact": "Y5Si3", "contact_structure": "Mn₅Si₃ type", "contact_space_group": "P6_3/mcm", "spin": "none, so any magnetic order is left out", "terminating_element": null, "segregated_element": null, "method": "Periodic cells of alternating semiconductor and contact, each with two interfaces and its own orientation of the contact, which takes the strain. The learned potential PET-MAD chose each cell's endings and arrangement. Our DFT code then relaxed all but the semiconductor's middle in r²SCAN (PAW, 480 eV). A barrier joins r²SCAN's Fermi level to the bulk's HSE06 band edges through the electrostatic potential in that middle, with spin–orbit coupling in the valence edge. It and the interface energy are means of the cell's two interfaces. The interface energy is against the bulk semiconductor and the strained contact, whose strain energy is the learned potential's, at the chemical potentials given, which are in the middle of any range that is left free, and against the pure element for any added atoms. That with no reservoir has each cell at the potentials that favour it least, of those that the two crystals allow. A relaxation has settled once its forces are under 0.12 eV/Å and the next step promises under 0.03 eV, or once they are under 0.35 eV/Å and two steps have gained under 0.03 eV.", "check_against_measurements": {"summary": "This method failed its comparison with measurements on such contacts. Against 47 published barriers of cleanly laid contacts on III–V crystals, nearly all pure metals and two on an antimony-covered face, it was 0.30 eV off (root mean square), and 0.19 eV too low on average. The difference between two contacts on one crystal was 0.22 eV off, which is worse than the 0.17 eV of predicting none, though the difference between two semiconductors under one metal did beat that. These compounds, the ordered alloys and interface energies are unchecked. So these values are this method's, and aren't known to be a real contact's.", "properties": {}}, "notes": ["arsenic's chemical potential is against its layers as r²SCAN relaxed them, which lie much further apart than in grey arsenic", "every interface is clean and at 0 K; the search lets the outer 3 to 4 Å of each crystal mix, which for a reactive metal can take up most or all of the contact, as that may be only 11 Å thick", "the search is short and can miss the lowest arrangement, and the barriers have no image lowering or band bending", "the k-mesh is shifted to leave out the zone's centre, so states at a band's very edge aren't sampled; a negative barrier means that the Fermi level lies in the band, and its size is rough", "VASP supplied the band edges' small steps from the k-mesh to the true extrema, and the spin–orbit shift"], "caution": "Some of these results are doubtful; see the notes after them.", "electron_barrier_eV": 0.15, "hole_barrier_eV": 1.08, "hse06_band_gap_eV": 1.23, "interface_energy_J_per_m2": -0.81, "interface_energy_with_no_reservoir_J_per_m2": 0.23, "values_are": "means over the cells", "cells_without_a_result": 0, "barrier_standard_error_eV": 0.14, "barrier_standard_error_is": "from the 0.14 eV by which such a contact's cells usually scatter", "chemical_potentials_against_the_elements_eV": {"Ga": -0.45, "As": -0.45, "Y": -0.65, "Si": -1.08}, "cells": [{"contact_face": "(10-10)", "contact_strains_percent": [-5.2, -6.0], "area_angstrom2": 96.5, "formula": "As54Ga47Si16Y41", "electron_barrier_eV": 0.15, "hole_barrier_eV": 1.08, "interface_energy_J_per_m2": -0.81, "k_mesh": [4, 2, 1], "largest_force_eV_per_angstrom": 0.11, "relaxation_settled": true, "thickest_mixed_layer_angstrom": 5.1, "contact_atoms": 57, "contact_atoms_over_3.6_angstrom_from_the_semiconductors": 28, "structure_from_the_learned_potential": {"lattice_angstrom": [[8.019, 0.0, 0.0], [0.0, 12.029, 0.0], [2.353, -1.423, 38.183]], "species": ["Si", "Y", "Si", "Si", "Si", "Y", "Y", "Y", "As", "Y", "As", "Y", "Y", "Y", "As", "Y", "As", "As", "As", "Y", "Ga", "Ga", "Ga", "Ga", "Ga", "Y", "Y", "As", "As", "As", "As", "As", "As", "Ga", "Ga", "Ga", "Ga", "Ga", "Ga", "As", "As", "As", "As", "As", "As", "Ga", "Ga", "Ga", "Ga", "Ga", "Ga", "As", "As", "As", "As", "As", "As", "Ga", "Ga", "Ga", "Ga", "Ga", "Ga", "As", "As", "As", "As", "As", "As", "Ga", "Ga", "Ga", "Ga", "Ga", "Ga", "As", "As", "As", "As", "As", "As", "Ga", "Ga", "Ga", "Ga", "Ga", "Ga", "As", "As", "As", "As", "As", "As", "Ga", "Ga", "Ga", "Ga", "Ga", "Ga", "As", "As", "As", "As", "As", "As", "Ga", "Y", "Ga", "Ga", "Ga", "Ga", "Ga", "Y", "As", "As", "As", "As", "As", "Y", "As", "Y", "Y", "Y", "Y", "Y", "Y", "Si", "Y", "Si", "Y", "Si", "Y", "Si", "Y", "Y", "Y", "Y", "Y", "Y", "Y", "Y", "Y", "Si", "Si", "Si", "Si", "Si", "Si", "Si", "Si", "Y", "Y", "Y", "Y", "Y", "Y", "Y", "Y"], "cartesian_positions_angstrom": [[4.587, 5.137, -15.51], [5.69, 7.907, -15.274], [2.686, 1.856, -15.228], [2.836, 8.066, -15.269], [4.555, 10.782, -15.138], [1.675, 10.968, -15.108], [5.512, 1.84, -14.88], [2.024, 4.84, -14.7], [7.533, 3.785, -14.468], [0.75, 7.815, -13.354], [3.305, 2.708, -13.076], [6.597, 10.708, -13.097], [0.648, 1.774, -12.845], [5.367, 4.926, -12.808], [6.188, 7.803, -12.528], [3.663, 8.929, -12.464], [1.364, 10.69, -12.264], [6.044, 1.232, -12.058], [2.69, 6.192, -11.983], [3.51, 0.361, -11.151], [6.71, 6.114, -10.413], [5.461, 10.11, -10.343], [1.114, 6.019, -10.039], [1.389, 2.033, -9.934], [6.856, 1.971, -9.823], [0.326, 10.11, -9.666], [4.036, 6.006, -9.405], [2.007, 8.04, -8.678], [6.067, 8.087, -8.74], [5.988, 3.99, -8.598], [6.068, 11.974, -8.594], [1.937, 4.034, -8.586], [2.059, 0.022, -8.53], [0.038, 7.971, -7.108], [7.965, 4.062, -7.118], [4.065, -0.008, -7.118], [4.032, 8.095, -7.121], [4.019, 3.883, -7.081], [0.041, 0.05, -7.038], [4.006, 1.952, -5.652], [4.018, 5.997, -5.744], [4.02, 10.037, -5.686], [8.013, 2.059, -5.678], [8.007, 6.018, -5.671], [8.029, 10.008, -5.693], [6.015, 10.024, -4.253], [6.015, 2.005, -4.253], [6.015, 6.015, -4.253], [2.005, 10.024, -4.253], [2.005, 2.005, -4.253], [2.005, 6.015, -4.253], [6.015, 0.0, -2.835], [6.015, 4.01, -2.835], [6.015, 8.019, -2.835], [2.005, 12.029, -2.835], [2.005, 4.01, -2.835], [2.005, 8.019, -2.835], [0.0, 8.019, -1.418], [0.0, 0.0, -1.418], [0.0, 4.01, -1.418], [4.01, 8.019, -1.418], [4.01, 0.0, -1.418], [4.01, 4.01, -1.418], [0.0, 10.024, 0.0], [0.0, 2.005, 0.0], [0.0, 6.015, 0.0], [4.01, 10.024, 0.0], [4.01, 2.005, 0.0], [4.01, 6.015, 0.0], [2.005, 6.015, 1.418], [2.005, 10.024, 1.418], [2.005, 2.005, 1.418], [6.015, 6.015, 1.418], [6.015, 10.024, 1.418], [6.015, 2.005, 1.418], [2.005, 8.019, 2.835], [2.005, 12.029, 2.835], [2.005, 4.01, 2.835], [6.015, 8.019, 2.835], [6.015, 12.029, 2.835], [6.015, 4.01, 2.835], [4.01, 4.01, 4.253], [4.01, 8.019, 4.253], [4.01, 0.0, 4.253], [8.019, 4.01, 4.253], [8.019, 8.019, 4.253], [8.019, 0.0, 4.253], [3.952, 6.013, 5.723], [4.098, 10.054, 5.71], [4.048, 1.981, 5.683], [7.913, 5.998, 5.628], [8.047, 10.064, 5.699], [8.042, 1.975, 5.695], [2.076, 10.224, 7.049], [1.851, 6.082, 7.024], [2.039, 2.082, 7.08], [5.979, 5.922, 7.123], [6.051, 1.812, 7.108], [6.088, 10.035, 7.19], [1.825, 8.196, 8.307], [1.754, 4.105, 8.504], [5.908, 3.773, 8.555], [6.052, 7.962, 8.648], [2.129, 0.15, 8.719], [6.266, 11.961, 8.777], [3.76, 7.668, 9.613], [3.644, 2.537, 9.905], [7.97, 3.02, 9.953], [4.241, 11.583, 10.124], [0.128, 8.472, 10.147], [0.246, 0.589, 10.395], [3.07, 5.362, 10.444], [5.992, 5.682, 10.506], [0.685, 6.352, 11.206], [3.708, 9.528, 11.216], [4.297, 1.026, 12.372], [7.48, 3.599, 12.554], [7.695, 9.656, 12.529], [2.005, 11.392, 12.647], [4.484, 6.425, 12.879], [2.093, 8.043, 13.037], [2.034, 4.64, 13.085], [7.042, 0.646, 13.266], [4.988, 3.569, 13.644], [5.132, 9.514, 13.644], [7.124, 6.489, 13.713], [1.077, 0.478, 15.381], [3.989, 0.598, 15.411], [2.895, 9.692, 15.391], [0.004, 9.624, 15.448], [1.237, 6.453, 15.47], [8.014, 3.441, 15.482], [2.897, 3.578, 15.621], [4.126, 6.524, 15.611], [5.022, 9.59, 17.305], [5.067, 3.517, 17.335], [7.0, 0.519, 17.263], [7.065, 6.559, 17.306], [2.005, 11.08, 18.042], [2.063, 5.045, 18.08], [2.013, 2.013, 18.07], [2.026, 8.09, 17.971], [7.586, 9.577, 18.379], [7.621, 3.536, 18.398], [4.472, 0.522, 18.389], [4.488, 6.613, 18.423], [0.438, 0.512, 20.123], [0.494, 6.576, 20.029], [3.564, 9.564, 20.092], [3.621, 3.525, 20.064], [6.029, 2.023, 20.504], [6.052, 8.083, 20.415], [6.018, 11.052, 20.507], [6.012, 5.066, 20.385], [1.022, 9.551, 21.209], [1.136, 3.549, 21.188], [2.914, 0.595, 21.291], [3.044, 6.592, 21.144]]}, "structure_relaxed_in_r2scan": {"lattice_angstrom": [[8.019, 0.0, 0.0], [0.0, 12.029, 0.0], [2.323, -1.393, 38.203]], "species": ["Si", "Y", "Si", "Si", "Si", "Y", "Y", "Y", "As", "Y", "As", "Y", "Y", "Y", "As", "Y", "As", "As", "As", "Y", "Ga", "Ga", "Ga", "Ga", "Ga", "Y", "Y", "As", "As", "As", "As", "As", "As", "Ga", "Ga", "Ga", "Ga", "Ga", "Ga", "As", "As", "As", "As", "As", "As", "Ga", "Ga", "Ga", "Ga", "Ga", "Ga", "As", "As", "As", "As", "As", "As", "Ga", "Ga", "Ga", "Ga", "Ga", "Ga", "As", "As", "As", "As", "As", "As", "Ga", "Ga", "Ga", "Ga", "Ga", "Ga", "As", "As", "As", "As", "As", "As", "Ga", "Ga", "Ga", "Ga", "Ga", "Ga", "As", "As", "As", "As", "As", "As", "Ga", "Ga", "Ga", "Ga", "Ga", "Ga", "As", "As", "As", "As", "As", "As", "Ga", "Y", "Ga", "Ga", "Ga", "Ga", "Ga", "Y", "As", "As", "As", "As", "As", "Y", "As", "Y", "Y", "Y", "Y", "Y", "Y", "Si", "Y", "Si", "Y", "Si", "Y", "Si", "Y", "Y", "Y", "Y", "Y", "Y", "Y", "Y", "Y", "Si", "Si", "Si", "Si", "Si", "Si", "Si", "Si", "Y", "Y", "Y", "Y", "Y", "Y", "Y", "Y"], "cartesian_positions_angstrom": [[4.668, 5.129, -15.533], [5.753, 7.906, -15.263], [2.795, 1.922, -15.298], [2.902, 8.091, -15.263], [4.641, 10.741, -15.14], [1.78, 10.968, -15.129], [5.583, 1.834, -14.912], [2.1, 4.838, -14.766], [7.593, 3.838, -14.472], [0.839, 7.809, -13.326], [3.372, 2.705, -13.107], [6.715, 10.747, -13.113], [0.733, 1.758, -12.961], [5.431, 4.825, -12.828], [6.272, 7.757, -12.537], [3.765, 8.94, -12.474], [1.466, 10.676, -12.279], [6.13, 1.292, -12.047], [2.802, 6.187, -11.982], [3.576, 0.425, -11.173], [6.785, 6.219, -10.479], [5.68, 10.188, -10.397], [1.188, 6.057, -10.067], [1.399, 2.07, -9.972], [6.879, 1.962, -9.784], [0.459, 10.138, -9.666], [4.13, 5.987, -9.417], [2.019, 8.006, -8.624], [6.061, 8.144, -8.749], [5.958, 3.962, -8.55], [6.032, 11.972, -8.569], [1.909, 4.057, -8.579], [2.067, 0.104, -8.506], [0.018, 7.983, -7.116], [7.947, 4.062, -7.11], [4.059, 0.009, -7.096], [4.05, 8.077, -7.11], [3.996, 3.891, -7.071], [0.029, 0.035, -7.057], [3.996, 1.961, -5.628], [4.015, 5.998, -5.713], [4.017, 10.038, -5.678], [8.013, 2.045, -5.676], [8.0, 6.026, -5.661], [8.029, 10.009, -5.68], [6.015, 10.024, -4.253], [6.015, 2.005, -4.253], [6.015, 6.015, -4.253], [2.005, 10.024, -4.253], [2.005, 2.005, -4.253], [2.005, 6.015, -4.253], [6.015, 0.0, -2.835], [6.015, 4.01, -2.835], [6.015, 8.019, -2.835], [2.005, 12.029, -2.835], [2.005, 4.01, -2.835], [2.005, 8.019, -2.835], [0.0, 8.019, -1.418], [0.0, 0.0, -1.418], [0.0, 4.01, -1.418], [4.01, 8.019, -1.418], [4.01, 0.0, -1.418], [4.01, 4.01, -1.418], [0.0, 10.024, 0.0], [0.0, 2.005, 0.0], [0.0, 6.015, 0.0], [4.01, 10.024, 0.0], [4.01, 2.005, 0.0], [4.01, 6.015, 0.0], [2.005, 6.015, 1.418], [2.005, 10.024, 1.418], [2.005, 2.005, 1.418], [6.015, 6.015, 1.418], [6.015, 10.024, 1.418], [6.015, 2.005, 1.418], [2.005, 8.019, 2.835], [2.005, 12.029, 2.835], [2.005, 4.01, 2.835], [6.015, 8.019, 2.835], [6.015, 12.029, 2.835], [6.015, 4.01, 2.835], [4.01, 4.01, 4.253], [4.01, 8.019, 4.253], [4.01, 0.0, 4.253], [8.019, 4.01, 4.253], [8.019, 8.019, 4.253], [8.019, 0.0, 4.253], [3.945, 6.019, 5.717], [4.061, 10.045, 5.695], [4.027, 1.989, 5.662], [7.929, 5.998, 5.634], [8.003, 10.05, 5.676], [8.017, 1.983, 5.657], [2.022, 10.195, 7.033], [1.852, 6.048, 7.071], [2.012, 2.034, 7.059], [5.977, 5.946, 7.117], [6.028, 1.815, 7.097], [6.041, 10.045, 7.197], [1.843, 8.175, 8.321], [1.792, 4.025, 8.49], [5.858, 3.821, 8.488], [6.088, 7.966, 8.636], [1.999, 0.11, 8.599], [6.158, 11.978, 8.763], [3.813, 7.696, 9.634], [3.753, 2.507, 10.005], [7.916, 3.045, 9.862], [4.046, 11.658, 10.092], [0.163, 8.43, 10.191], [0.147, 0.583, 10.334], [3.098, 5.393, 10.437], [6.059, 5.642, 10.569], [0.74, 6.299, 11.222], [3.706, 9.573, 11.204], [4.383, 1.088, 12.526], [7.558, 3.579, 12.543], [7.745, 9.676, 12.482], [2.05, 11.476, 12.645], [4.523, 6.459, 12.862], [2.127, 8.057, 13.063], [2.128, 4.612, 13.106], [7.06, 0.653, 13.399], [5.086, 3.597, 13.719], [5.151, 9.5, 13.606], [7.194, 6.498, 13.728], [1.158, 0.498, 15.405], [4.06, 0.641, 15.404], [2.924, 9.738, 15.376], [0.036, 9.665, 15.426], [1.321, 6.414, 15.485], [8.072, 3.466, 15.514], [2.946, 3.62, 15.652], [4.194, 6.561, 15.607], [5.077, 9.625, 17.29], [5.114, 3.543, 17.388], [7.089, 0.54, 17.31], [7.132, 6.587, 17.321], [2.091, 11.091, 18.017], [2.114, 5.088, 18.109], [2.078, 2.045, 18.078], [2.06, 8.122, 17.939], [7.641, 9.618, 18.367], [7.683, 3.564, 18.427], [4.532, 0.548, 18.398], [4.546, 6.657, 18.418], [0.492, 0.542, 20.131], [0.55, 6.604, 20.053], [3.62, 9.591, 20.118], [3.668, 3.56, 20.085], [6.06, 2.049, 20.508], [6.13, 8.122, 20.425], [6.08, 11.076, 20.534], [6.061, 5.096, 20.397], [1.059, 9.579, 21.192], [1.187, 3.546, 21.188], [2.973, 0.583, 21.292], [3.117, 6.659, 21.107]]}}], "notes_on_the_results": {"notes": ["in cell 1 the two interfaces together are rich in the semiconductor's anions, as the search could choose among a face's endings and add atoms; a real contact with fewer to draw on could have another barrier", "at electron barriers under 0.23 eV the Fermi level is inside r²SCAN's own conduction band, whose electrons may hold the barrier up", "in its cell the two crystals have mixed, so the interface isn't abrupt: the barrier there is that of the mixed layer found, and not of the contact's own crystal and face, and the interface energy includes the heat of that reaction, as far as this thin cell and short search let it go", "the search could add or remove atoms at the chemical potentials given, as if from a reservoir, and the interface energy includes what that gained; had the two crystals been their only source, with pure elements left over, the same cells would give 0.23 J/m², or less if those elements reacted in turn", "the calculated gap is 0.2 to 0.4 eV narrower than the measured one"]}, "run_times": ["structure search with the learned potential PET-MAD (158 atoms): 807 s on 16 vCPUs (AMD EPYC).", "r²SCAN relaxation in our DFT code (158 atoms): 392 s on 16 vCPUs (AMD EPYC).", "r²SCAN single point in our DFT code (158 atoms): 292 s on 60 vCPUs (AMD EPYC)."]}